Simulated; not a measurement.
{"material": "amorphous Zr₀.₆Ga₀.₄O₁.₁N₀.₄₇ on 4H-SiC", "family": "amorphous insulators on GaN and silicon carbide", "design": {"channel": "4H-SiC", "host": "Zr", "guest": "Ga", "share": 0.4, "nitrogen": 0.3}, "what": "one periodic stack of amorphous Zr₀.₆Ga₀.₄O₁.₁N₀.₄₇ and 4H-SiC(0001), with two interfaces", "formula": "Ga16Zr24C120H24N22O51Si120", "method": "Quenched from the melt with the learned potential PET-MAD, and partly relaxed in r²SCAN with the channel's inner planes held. The barriers use this stack's line-up, HSE06 edges for the channel, and dielectric-dependent PBE0 edges for the vibrating glass. The channel is two mirrored halves, whose backs are capped with hydrogen and face each other across a gap.", "check_against_measurements": {"summary": "Barriers for holes were compared with 18 photoemission values from three groups, mostly of simple oxides on GaN. A change of insulator within one group's values was 0.63 eV off, against 1.03 eV for predicting no change, but among the metal oxides alone it was hardly better than predicting no change. Barriers for electrons failed the same check (1.6 eV off, no better than no change), and oxynitrides, the interface's own dipole and the other properties are unchecked.", "properties": {"barrier for holes": {"bar": "missed, with an error in a change of 0.63 eV, where 0.5 was allowed and predicting no change gives 1.03", "least_change_taken_as_resolved": "0.65 eV"}}, "failed": {"barrier for electrons": "an error in a change of 1.63 eV, against a bar of 0.50 and 1.60 for predicting no change"}}, "known_limit": "Against 12 measured cases on GaN and SiC, ten of this method's conduction edges were within about 0.8 eV, as often high as low. MgO's was about 3 eV too low, and that of an oxide of Al and Ti 1.5 eV too high. So a change in the barrier for electrons between insulators was no better than predicting none.", "caveats": ["By our own rule, a cell is partly crystallised if its cations' strongest Bragg peak is over half a perfect crystal's. Glassy ones have 0.15 to 0.4 of it, and some lie between.", "The hybrid's gaps of these glasses can miss those of real films by about 2 eV either way. Silica's is 9.9 eV against a measured 8.9 (Afanas'ev and Stesmans, 2000), and MgO's barriers on GaN are 2.3 eV for holes and 0.1 for electrons, against a measured 1.2 and 2.8 (Supardan and colleagues, 2019)."], "quench_ps": 13.8, "partly_crystallised": false, "strongest_bragg_peak_of_the_cations": 0.344, "barriers_ev": {"electrons": -0.255, "holes": 1.183}, "r2scan_gap_at_one_k_point_ev": 2.092, "largest_force_left_ev_angstrom": 0.077, "structure_from_learned_potential": {"lattice_angstrom": [[9.228, 5.328, 0.0], [-9.228, 5.328, 0.0], [0.0, 0.0, 43.98]], "sites_fractional": [["Si", 0.9959, 0.5006, 0.6239], ["Si", 0.1698, 0.8357, 0.6217], ["Si", 0.0036, 0.0074, 0.623], ["Si", 0.1653, 0.336, 0.6219], ["Si", 0.3357, 0.6719, 0.625], ["Si", 0.3344, 0.1699, 0.6216], ["Si", 0.499, 0.4997, 0.6265], ["Si", 0.6729, 0.8377, 0.6246], ["Si", 0.5011, 0.0004, 0.6257], ["Si", 0.6639, 0.3346, 0.6236], ["Si", 0.8335, 0.6663, 0.6218], ["Si", 0.834, 0.1664, 0.624], ["C", 0.1667, 0.6661, 0.6092], ["C", 0.3375, 0.0028, 0.6088], ["C", 0.1676, 0.1702, 0.6082], ["C", 0.335, 0.5036, 0.61], ["C", 0.503, 0.8362, 0.6103], ["C", 0.5012, 0.3376, 0.6089], ["C", 0.6659, 0.6671, 0.61], ["C", 0.8353, 0.0026, 0.6087], ["C", 0.6664, 0.1672, 0.6107], ["C", 0.8314, 0.4994, 0.6086], ["C", 0.0008, 0.8367, 0.6093], ["C", 0.997, 0.334, 0.6088], ["Si", 0.1669, 0.6659, 0.5662], ["Si", 0.3349, 0.0004, 0.5659], ["Si", 0.1666, 0.1673, 0.5655], ["Si", 0.3342, 0.5011, 0.5666], ["Si", 0.5003, 0.8337, 0.5667], ["Si", 0.5005, 0.3349, 0.5661], ["Si", 0.6657, 0.6663, 0.5665], ["Si", 0.8334, 0.0003, 0.566], ["Si", 0.6663, 0.1664, 0.5667], ["Si", 0.8329, 0.4996, 0.5658], ["Si", 0.9999, 0.834, 0.5659], ["Si", 0.9991, 0.3334, 0.566], ["C", 0.1667, 0.5, 0.5517], ["C", 0.3333, 0.8333, 0.5517], ["C", 0.1667, 1.0, 0.5517], ["C", 0.3333, 0.3333, 0.5517], ["C", 0.5, 0.6667, 0.5517], ["C", 0.5, 0.1667, 0.5517], ["C", 0.6667, 0.5, 0.5517], ["C", 0.8333, 0.8333, 0.5517], ["C", 0.6667, 1.0, 0.5517], ["C", 0.8333, 0.3333, 0.5517], ["C", 0.0, 0.6667, 0.5517], ["C", 0.0, 0.1667, 0.5517], ["Si", 0.1667, 0.5, 0.5086], ["Si", 0.3333, 0.8333, 0.5086], ["Si", 0.1667, 1.0, 0.5086], ["Si", 0.3333, 0.3333, 0.5086], ["Si", 0.5, 0.6667, 0.5086], ["Si", 0.5, 0.1667, 0.5086], ["Si", 0.6667, 0.5, 0.5086], ["Si", 0.8333, 0.8333, 0.5086], ["Si", 0.6667, 1.0, 0.5086], ["Si", 0.8333, 0.3333, 0.5086], ["Si", 0.0, 0.6667, 0.5086], ["Si", 0.0, 0.1667, 0.5086], ["C", 0.1667, 0.6667, 0.4943], ["C", 0.3333, 0.0, 0.4943], ["C", 0.1667, 0.1667, 0.4943], ["C", 0.3333, 0.5, 0.4943], ["C", 0.5, 0.8333, 0.4943], ["C", 0.5, 0.3333, 0.4943], ["C", 0.6667, 0.6667, 0.4943], ["C", 0.8333, 0.0, 0.4943], ["C", 0.6667, 0.1667, 0.4943], ["C", 0.8333, 0.5, 0.4943], ["C", 0.0, 0.8333, 0.4943], ["C", 0.0, 0.3333, 0.4943], ["Si", 0.1667, 0.6667, 0.4513], ["Si", 0.3333, 0.0, 0.4513], ["Si", 0.1667, 0.1667, 0.4513], ["Si", 0.3333, 0.5, 0.4513], ["Si", 0.5, 0.8333, 0.4513], ["Si", 0.5, 0.3333, 0.4513], ["Si", 0.6667, 0.6667, 0.4513], ["Si", 0.8333, 0.0, 0.4513], ["Si", 0.6667, 0.1667, 0.4513], ["Si", 0.8333, 0.5, 0.4513], ["Si", 0.0, 0.8333, 0.4513], ["Si", 0.0, 0.3333, 0.4513], ["C", 1.0, 0.5, 0.4372], ["C", 0.1667, 0.8333, 0.4372], ["C", 0.0, 0.0, 0.4372], ["C", 0.1667, 0.3333, 0.4372], ["C", 0.3333, 0.6667, 0.4372], ["C", 0.3333, 0.1667, 0.4372], ["C", 0.5, 0.5, 0.4372], ["C", 0.6667, 0.8333, 0.4372], ["C", 0.5, 1.0, 0.4372], ["C", 0.6667, 0.3333, 0.4372], ["C", 0.8333, 0.6667, 0.4372], ["C", 0.8333, 0.1667, 0.4372], ["Si", 1.0, 0.5, 0.3941], ["Si", 0.1667, 0.8333, 0.3941], ["Si", 0.0, 0.0, 0.3941], ["Si", 0.1667, 0.3333, 0.3941], ["Si", 0.3333, 0.6667, 0.3941], ["Si", 0.3333, 0.1667, 0.3941], ["Si", 0.5, 0.5, 0.3941], ["Si", 0.6667, 0.8333, 0.3941], ["Si", 0.5, 1.0, 0.3941], ["Si", 0.6667, 0.3333, 0.3941], ["Si", 0.8333, 0.6667, 0.3941], ["Si", 0.8333, 0.1667, 0.3941], ["C", 0.1667, 0.6667, 0.3798], ["C", 0.3333, 0.0, 0.3798], ["C", 0.1667, 0.1667, 0.3798], ["C", 0.3333, 0.5, 0.3798], ["C", 0.5, 0.8333, 0.3798], ["C", 0.5, 0.3333, 0.3798], ["C", 0.6667, 0.6667, 0.3798], ["C", 0.8333, 0.0, 0.3798], ["C", 0.6667, 0.1667, 0.3798], ["C", 0.8333, 0.5, 0.3798], ["C", 0.0, 0.8333, 0.3798], ["C", 0.0, 0.3333, 0.3798], ["H", 0.1667, 0.6667, 0.3554], ["H", 0.3333, 0.0, 0.3554], ["H", 0.1667, 0.1667, 0.3554], ["H", 0.3333, 0.5, 0.3554], ["H", 0.5, 0.8333, 0.3554], ["H", 0.5, 0.3333, 0.3554], ["H", 0.6667, 0.6667, 0.3554], ["H", 0.8333, 0.0, 0.3554], ["H", 0.6667, 0.1667, 0.3554], ["H", 0.8333, 0.5, 0.3554], ["H", 0.0, 0.8333, 0.3554], ["H", 0.0, 0.3333, 0.3554], ["Si", 0.9996, 0.4977, 0.0006], ["Si", 0.1656, 0.8355, 0.9992], ["Si", 0.9999, 0.0007, 0.0009], ["Si", 0.1687, 0.3341, 0.9986], ["Si", 0.3357, 0.6691, 0.9997], ["Si", 0.3374, 0.1676, 0.002], ["Si", 0.4992, 0.4995, 0.9994], ["Si", 0.6669, 0.8357, 0.9994], ["Si", 0.4984, 0.9986, 0.0001], ["Si", 0.6674, 0.3349, 0.0012], ["Si", 0.8358, 0.6706, 0.9996], ["Si", 0.834, 0.1652, 0.0011], ["C", 0.1654, 0.6672, 0.0134], ["C", 0.3332, 0.999, 0.0146], ["C", 0.169, 0.1683, 0.0139], ["C", 0.3343, 0.5005, 0.014], ["C", 0.5009, 0.835, 0.0146], ["C", 0.5023, 0.3357, 0.0149], ["C", 0.6667, 0.6671, 0.0132], ["C", 0.8332, 0.9997, 0.0148], ["C", 0.6656, 0.1665, 0.0141], ["C", 0.8344, 0.5018, 0.0139], ["C", 0.0005, 0.8338, 0.0146], ["C", 0.0015, 0.3325, 0.0145], ["Si", 0.1664, 0.6668, 0.0568], ["Si", 0.3331, 0.9993, 0.0575], ["Si", 0.167, 0.1673, 0.0571], ["Si", 0.3335, 0.5001, 0.0569], ["Si", 0.5002, 0.8335, 0.0572], ["Si", 0.5005, 0.3341, 0.0577], ["Si", 0.6664, 0.6668, 0.0568], ["Si", 0.833, 0.9997, 0.0574], ["Si", 0.6662, 0.1664, 0.0573], ["Si", 0.8337, 0.5006, 0.0573], ["Si", 0.0, 0.8331, 0.0573], ["Si", 0.0008, 0.3333, 0.0573], ["C", 0.1667, 0.5, 0.0714], ["C", 0.3333, 0.8333, 0.0714], ["C", 0.1667, 1.0, 0.0714], ["C", 0.3333, 0.3333, 0.0714], ["C", 0.5, 0.6667, 0.0714], ["C", 0.5, 0.1667, 0.0714], ["C", 0.6667, 0.5, 0.0714], ["C", 0.8333, 0.8333, 0.0714], ["C", 0.6667, 1.0, 0.0714], ["C", 0.8333, 0.3333, 0.0714], ["C", 0.0, 0.6667, 0.0714], ["C", 0.0, 0.1667, 0.0714], ["Si", 0.1667, 0.5, 0.1145], ["Si", 0.3333, 0.8333, 0.1145], ["Si", 0.1667, 1.0, 0.1145], ["Si", 0.3333, 0.3333, 0.1145], ["Si", 0.5, 0.6667, 0.1145], ["Si", 0.5, 0.1667, 0.1145], ["Si", 0.6667, 0.5, 0.1145], ["Si", 0.8333, 0.8333, 0.1145], ["Si", 0.6667, 1.0, 0.1145], ["Si", 0.8333, 0.3333, 0.1145], ["Si", 0.0, 0.6667, 0.1145], ["Si", 0.0, 0.1667, 0.1145], ["C", 0.1667, 0.6667, 0.1288], ["C", 0.3333, 0.0, 0.1288], ["C", 0.1667, 0.1667, 0.1288], ["C", 0.3333, 0.5, 0.1288], ["C", 0.5, 0.8333, 0.1288], ["C", 0.5, 0.3333, 0.1288], ["C", 0.6667, 0.6667, 0.1288], ["C", 0.8333, 0.0, 0.1288], ["C", 0.6667, 0.1667, 0.1288], ["C", 0.8333, 0.5, 0.1288], ["C", 0.0, 0.8333, 0.1288], ["C", 0.0, 0.3333, 0.1288], ["Si", 0.1667, 0.6667, 0.1718], ["Si", 0.3333, 0.0, 0.1718], ["Si", 0.1667, 0.1667, 0.1718], ["Si", 0.3333, 0.5, 0.1718], ["Si", 0.5, 0.8333, 0.1718], ["Si", 0.5, 0.3333, 0.1718], ["Si", 0.6667, 0.6667, 0.1718], ["Si", 0.8333, 0.0, 0.1718], ["Si", 0.6667, 0.1667, 0.1718], ["Si", 0.8333, 0.5, 0.1718], ["Si", 0.0, 0.8333, 0.1718], ["Si", 0.0, 0.3333, 0.1718], ["C", 1.0, 0.5, 0.1859], ["C", 0.1667, 0.8333, 0.1859], ["C", 0.0, 0.0, 0.1859], ["C", 0.1667, 0.3333, 0.1859], ["C", 0.3333, 0.6667, 0.1859], ["C", 0.3333, 0.1667, 0.1859], ["C", 0.5, 0.5, 0.1859], ["C", 0.6667, 0.8333, 0.1859], ["C", 0.5, 1.0, 0.1859], ["C", 0.6667, 0.3333, 0.1859], ["C", 0.8333, 0.6667, 0.1859], ["C", 0.8333, 0.1667, 0.1859], ["Si", 1.0, 0.5, 0.229], ["Si", 0.1667, 0.8333, 0.229], ["Si", 0.0, 0.0, 0.229], ["Si", 0.1667, 0.3333, 0.229], ["Si", 0.3333, 0.6667, 0.229], ["Si", 0.3333, 0.1667, 0.229], ["Si", 0.5, 0.5, 0.229], ["Si", 0.6667, 0.8333, 0.229], ["Si", 0.5, 1.0, 0.229], ["Si", 0.6667, 0.3333, 0.229], ["Si", 0.8333, 0.6667, 0.229], ["Si", 0.8333, 0.1667, 0.229], ["C", 0.1667, 0.6667, 0.2433], ["C", 0.3333, 0.0, 0.2433], ["C", 0.1667, 0.1667, 0.2433], ["C", 0.3333, 0.5, 0.2433], ["C", 0.5, 0.8333, 0.2433], ["C", 0.5, 0.3333, 0.2433], ["C", 0.6667, 0.6667, 0.2433], ["C", 0.8333, 0.0, 0.2433], ["C", 0.6667, 0.1667, 0.2433], ["C", 0.8333, 0.5, 0.2433], ["C", 0.0, 0.8333, 0.2433], ["C", 0.0, 0.3333, 0.2433], ["H", 0.1667, 0.6667, 0.2677], ["H", 0.3333, 0.0, 0.2677], ["H", 0.1667, 0.1667, 0.2677], ["H", 0.3333, 0.5, 0.2677], ["H", 0.5, 0.8333, 0.2677], ["H", 0.5, 0.3333, 0.2677], ["H", 0.6667, 0.6667, 0.2677], ["H", 0.8333, 0.0, 0.2677], ["H", 0.6667, 0.1667, 0.2677], ["H", 0.8333, 0.5, 0.2677], ["H", 0.0, 0.8333, 0.2677], ["H", 0.0, 0.3333, 0.2677], ["N", 0.3572, 0.0865, 0.7118], ["Zr", 0.2283, 0.9739, 0.8734], ["O", 0.5917, 0.2098, 0.7815], ["O", 0.5708, 0.3378, 0.848], ["O", 0.8266, 0.1711, 0.964], ["O", 0.9757, 0.4376, 0.8577], ["Zr", 0.3976, 0.3739, 0.8595], ["N", 0.4064, 0.3734, 0.8073], ["O", 0.6596, 0.3419, 0.6615], ["O", 0.2085, 0.4472, 0.7746], ["O", 0.505, 0.3734, 0.9054], ["O", 0.9916, 0.9951, 0.9644], ["Zr", 0.812, 0.3089, 0.9371], ["O", 0.6722, 0.9633, 0.7745], ["O", 0.1194, 0.4134, 0.7129], ["Ga", 0.0751, 0.9776, 0.7933], ["Zr", 0.4153, 0.1, 0.7553], ["N", 0.874, 0.9954, 0.7179], ["Ga", 0.1779, 0.5146, 0.945], ["Ga", 0.1636, 0.0468, 0.7242], ["O", 0.5054, 0.9945, 0.6643], ["O", 0.4156, 0.7562, 0.8026], ["O", 0.8252, 0.4777, 0.9094], ["Zr", 0.4622, 0.5948, 0.8106], ["O", 0.3, 0.4247, 0.8982], ["Ga", 0.1632, 0.5147, 0.6766], ["O", 0.1966, 0.2182, 0.7078], ["Zr", 0.2619, 0.8063, 0.8155], ["Zr", 0.8777, 0.8407, 0.6879], ["N", 0.5228, 0.8287, 0.8997], ["N", 0.916, 0.0039, 0.8971], ["O", 0.3376, 0.1793, 0.658], ["N", 0.0884, 0.6114, 0.8021], ["Zr", 0.3274, 0.6177, 0.8793], ["N", 0.7465, 0.7139, 0.9059], ["Ga", 0.511, 0.6752, 0.6795], ["O", 0.9943, 0.4803, 0.9626], ["O", 0.3932, 0.0053, 0.9028], ["Zr", 0.7879, 0.8615, 0.7566], ["N", 0.273, 0.4935, 0.8407], ["O", 0.7014, 0.1824, 0.8405], ["N", 0.5472, 0.6064, 0.853], ["Zr", 0.6714, 0.0051, 0.6954], ["O", 0.5179, 0.9911, 0.7287], ["Ga", 0.3251, 0.0046, 0.9418], ["O", 0.5847, 0.6787, 0.7709], ["Zr", 0.6747, 0.529, 0.9312], ["O", 0.6495, 0.3639, 0.721], ["Zr", 0.7869, 0.0839, 0.8116], ["Zr", 0.7625, 0.3629, 0.8652], ["Ga", 0.2914, 0.3217, 0.77], ["O", 0.1855, 0.8428, 0.6581], ["N", 0.0794, 0.8548, 0.7105], ["O", 0.6874, 0.9425, 0.8501], ["Zr", 0.5583, 0.0185, 0.8719], ["O", 0.8375, 0.6758, 0.9618], ["N", 0.3381, 0.6781, 0.6656], ["Ga", 0.0335, 0.6231, 0.8796], ["O", 0.4848, 0.9903, 0.9619], ["O", 0.5006, 0.4801, 0.9616], ["Zr", 0.7833, 0.3236, 0.7524], ["O", 0.3308, 0.9088, 0.7745], ["O", 0.9868, 0.2048, 0.8362], ["N", 0.1793, 0.3433, 0.9592], ["N", 0.9434, 0.7995, 0.7744], ["N", 0.8606, 0.5978, 0.8519], ["Ga", 0.6357, 0.5255, 0.7476], ["Ga", 0.716, 0.8709, 0.8895], ["O", 0.1456, 0.5623, 0.9065], ["Zr", 0.298, 0.8796, 0.6949], ["O", 0.0659, 0.8015, 0.8968], ["O", 0.1199, 0.8934, 0.8272], ["O", 0.9104, 0.999, 0.7955], ["O", 0.1655, 0.8558, 0.9618], ["O", 0.5673, 0.7881, 0.7177], ["Ga", 0.5716, 0.3499, 0.805], ["O", 0.7024, 0.1954, 0.8996], ["Ga", 0.1293, 0.5304, 0.7448], ["O", 0.2735, 0.7126, 0.7304], ["Ga", 0.4993, 0.8246, 0.9425], ["N", 0.9873, 0.4982, 0.6634], ["O", 0.2278, 0.7352, 0.8618], ["Zr", 0.4316, 0.3062, 0.693], ["N", 0.7732, 0.6772, 0.7227], ["Zr", 0.0783, 0.4211, 0.8175], ["O", 0.2153, 0.16, 0.8616], ["O", 0.3977, 0.9981, 0.8444], ["Ga", 0.0265, 0.1256, 0.8676], ["Ga", 0.7262, 0.6417, 0.8658], ["O", 0.8127, 0.2104, 0.7184], ["O", 0.8331, 0.1523, 0.6619], ["Zr", 0.9121, 0.6391, 0.805], ["Zr", 0.0076, 0.2047, 0.6947], ["O", 0.8374, 0.6602, 0.6598], ["O", 0.3571, 0.1722, 0.9646], ["N", 0.3373, 0.6748, 0.9613], ["N", 0.6851, 0.8419, 0.6641], ["Zr", 0.4658, 0.8141, 0.7554], ["O", 0.6783, 0.3447, 0.9628], ["N", 0.7277, 0.4922, 0.7828], ["O", 0.0051, 0.021, 0.6606], ["N", 0.4929, 0.496, 0.6667], ["Zr", 0.8205, 0.4935, 0.6881], ["Zr", 0.3085, 0.2954, 0.9326], ["O", 0.4388, 0.3915, 0.7402], ["O", 0.8891, 0.2855, 0.7886], ["O", 0.6606, 0.842, 0.9625], ["O", 0.1487, 0.3387, 0.659], ["Zr", 0.9692, 0.882, 0.9274], ["Ga", 0.9642, 0.712, 0.7385], ["N", 0.2176, 0.1152, 0.7675], ["O", 0.1969, 0.0678, 0.9176], ["N", 0.9486, 0.5259, 0.7368]]}, "structure_after_r2scan": {"lattice_angstrom": [[9.228, 5.328, 0.0], [-9.228, 5.328, 0.0], [0.0, 0.0, 43.98]], "sites_fractional": [["Si", 0.9954, 0.4991, 0.6238], ["Si", 0.1692, 0.8342, 0.6213], ["Si", 0.0025, 0.0044, 0.6227], ["Si", 0.1637, 0.3333, 0.6219], ["Si", 0.334, 0.6697, 0.6247], ["Si", 0.3337, 0.1678, 0.6215], ["Si", 0.4975, 0.497, 0.626], ["Si", 0.6716, 0.8353, 0.6242], ["Si", 0.5004, 0.9985, 0.6253], ["Si", 0.6634, 0.3329, 0.6233], ["Si", 0.8329, 0.6643, 0.6215], ["Si", 0.8334, 0.1642, 0.6238], ["C", 0.1657, 0.6648, 0.609], ["C", 0.3367, 0.0013, 0.6086], ["C", 0.167, 0.1683, 0.6082], ["C", 0.3333, 0.5013, 0.6099], ["C", 0.502, 0.8342, 0.6101], ["C", 0.5002, 0.3351, 0.6086], ["C", 0.6652, 0.6651, 0.6098], ["C", 0.8346, 0.0006, 0.6086], ["C", 0.6662, 0.1659, 0.6106], ["C", 0.8308, 0.4978, 0.6084], ["C", 0.0003, 0.8346, 0.6091], ["C", 0.9964, 0.3324, 0.6087], ["Si", 0.1666, 0.6656, 0.5661], ["Si", 0.3349, 0.0003, 0.5659], ["Si", 0.1664, 0.1669, 0.5656], ["Si", 0.3338, 0.5005, 0.5665], ["Si", 0.5001, 0.8334, 0.5666], ["Si", 0.5004, 0.3345, 0.566], ["Si", 0.6656, 0.6659, 0.5664], ["Si", 0.8333, 1.0, 0.5659], ["Si", 0.6662, 0.1661, 0.5666], ["Si", 0.8328, 0.4992, 0.5657], ["Si", 0.9998, 0.8337, 0.5658], ["Si", 0.9988, 0.333, 0.566], ["C", 0.1667, 0.5, 0.5517], ["C", 0.3333, 0.8333, 0.5517], ["C", 0.1667, 1.0, 0.5517], ["C", 0.3333, 0.3333, 0.5517], ["C", 0.5, 0.6667, 0.5517], ["C", 0.5, 0.1667, 0.5517], ["C", 0.6667, 0.5, 0.5517], ["C", 0.8333, 0.8333, 0.5517], ["C", 0.6667, 1.0, 0.5517], ["C", 0.8333, 0.3333, 0.5517], ["C", 0.0, 0.6667, 0.5517], ["C", 0.0, 0.1667, 0.5517], ["Si", 0.1667, 0.5, 0.5086], ["Si", 0.3333, 0.8333, 0.5086], ["Si", 0.1667, 1.0, 0.5086], ["Si", 0.3333, 0.3333, 0.5086], ["Si", 0.5, 0.6667, 0.5086], ["Si", 0.5, 0.1667, 0.5086], ["Si", 0.6667, 0.5, 0.5086], ["Si", 0.8333, 0.8333, 0.5086], ["Si", 0.6667, 1.0, 0.5086], ["Si", 0.8333, 0.3333, 0.5086], ["Si", 0.0, 0.6667, 0.5086], ["Si", 0.0, 0.1667, 0.5086], ["C", 0.1667, 0.6667, 0.4943], ["C", 0.3333, 0.0, 0.4943], ["C", 0.1667, 0.1667, 0.4943], ["C", 0.3333, 0.5, 0.4943], ["C", 0.5, 0.8333, 0.4943], ["C", 0.5, 0.3333, 0.4943], ["C", 0.6667, 0.6667, 0.4943], ["C", 0.8333, 0.0, 0.4943], ["C", 0.6667, 0.1667, 0.4943], ["C", 0.8333, 0.5, 0.4943], ["C", 0.0, 0.8333, 0.4943], ["C", 0.0, 0.3333, 0.4943], ["Si", 0.1667, 0.6667, 0.4513], ["Si", 0.3333, 0.0, 0.4513], ["Si", 0.1667, 0.1667, 0.4513], ["Si", 0.3333, 0.5, 0.4513], ["Si", 0.5, 0.8333, 0.4513], ["Si", 0.5, 0.3333, 0.4513], ["Si", 0.6667, 0.6667, 0.4513], ["Si", 0.8333, 0.0, 0.4513], ["Si", 0.6667, 0.1667, 0.4513], ["Si", 0.8333, 0.5, 0.4513], ["Si", 0.0, 0.8333, 0.4513], ["Si", 0.0, 0.3333, 0.4513], ["C", 1.0, 0.5, 0.4372], ["C", 0.1667, 0.8333, 0.4372], ["C", 0.0, 0.0, 0.4372], ["C", 0.1667, 0.3333, 0.4372], ["C", 0.3333, 0.6667, 0.4372], ["C", 0.3333, 0.1667, 0.4372], ["C", 0.5, 0.5, 0.4372], ["C", 0.6667, 0.8333, 0.4372], ["C", 0.5, 1.0, 0.4372], ["C", 0.6667, 0.3333, 0.4372], ["C", 0.8333, 0.6667, 0.4372], ["C", 0.8333, 0.1667, 0.4372], ["Si", 1.0, 0.5, 0.3941], ["Si", 0.1667, 0.8333, 0.3941], ["Si", 0.0, 0.0, 0.3941], ["Si", 0.1667, 0.3333, 0.3941], ["Si", 0.3333, 0.6667, 0.3941], ["Si", 0.3333, 0.1667, 0.3941], ["Si", 0.5, 0.5, 0.3941], ["Si", 0.6667, 0.8333, 0.3941], ["Si", 0.5, 1.0, 0.3941], ["Si", 0.6667, 0.3333, 0.3941], ["Si", 0.8333, 0.6667, 0.3941], ["Si", 0.8333, 0.1667, 0.3941], ["C", 0.1667, 0.6667, 0.3798], ["C", 0.3333, 0.0, 0.3798], ["C", 0.1667, 0.1667, 0.3798], ["C", 0.3333, 0.5, 0.3798], ["C", 0.5, 0.8333, 0.3798], ["C", 0.5, 0.3333, 0.3798], ["C", 0.6667, 0.6667, 0.3798], ["C", 0.8333, 0.0, 0.3798], ["C", 0.6667, 0.1667, 0.3798], ["C", 0.8333, 0.5, 0.3798], ["C", 0.0, 0.8333, 0.3798], ["C", 0.0, 0.3333, 0.3798], ["H", 0.1667, 0.6667, 0.3554], ["H", 0.3333, 0.0, 0.3554], ["H", 0.1667, 0.1667, 0.3554], ["H", 0.3333, 0.5, 0.3554], ["H", 0.5, 0.8333, 0.3554], ["H", 0.5, 0.3333, 0.3554], ["H", 0.6667, 0.6667, 0.3554], ["H", 0.8333, 0.0, 0.3554], ["H", 0.6667, 0.1667, 0.3554], ["H", 0.8333, 0.5, 0.3554], ["H", 0.0, 0.8333, 0.3554], ["H", 0.0, 0.3333, 0.3554], ["Si", 0.9983, 0.4966, 0.0005], ["Si", 0.1644, 0.8346, 0.9989], ["Si", 0.9987, 0.9995, 0.0004], ["Si", 0.1675, 0.3327, 0.9984], ["Si", 0.3347, 0.6682, 0.9993], ["Si", 0.3365, 0.1663, 0.0018], ["Si", 0.4985, 0.4981, 0.9993], ["Si", 0.6659, 0.8345, 0.999], ["Si", 0.4976, 0.9975, 0.9999], ["Si", 0.6665, 0.3336, 0.001], ["Si", 0.8351, 0.6697, 0.9994], ["Si", 0.8331, 0.1639, 0.0009], ["C", 0.1647, 0.6664, 0.0132], ["C", 0.3326, 0.998, 0.0144], ["C", 0.1681, 0.1668, 0.0136], ["C", 0.3336, 0.4997, 0.0137], ["C", 0.5002, 0.834, 0.0143], ["C", 0.5014, 0.3343, 0.0147], ["C", 0.6661, 0.6662, 0.0129], ["C", 0.8324, 0.9987, 0.0145], ["C", 0.6649, 0.1655, 0.0139], ["C", 0.8336, 0.5009, 0.0138], ["C", 0.9996, 0.8331, 0.0143], ["C", 0.0005, 0.3316, 0.0143], ["Si", 0.1661, 0.6667, 0.0567], ["Si", 0.3329, 0.999, 0.0573], ["Si", 0.1667, 0.167, 0.057], ["Si", 0.3334, 0.4999, 0.0568], ["Si", 0.5, 0.8333, 0.0571], ["Si", 0.5004, 0.3338, 0.0576], ["Si", 0.6663, 0.6666, 0.0566], ["Si", 0.8329, 0.9994, 0.0572], ["Si", 0.6659, 0.1661, 0.0572], ["Si", 0.8336, 0.5005, 0.0571], ["Si", 0.9998, 0.8329, 0.0571], ["Si", 0.0007, 0.333, 0.0571], ["C", 0.1667, 0.5, 0.0714], ["C", 0.3333, 0.8333, 0.0714], ["C", 0.1667, 1.0, 0.0714], ["C", 0.3333, 0.3333, 0.0714], ["C", 0.5, 0.6667, 0.0714], ["C", 0.5, 0.1667, 0.0714], ["C", 0.6667, 0.5, 0.0714], ["C", 0.8333, 0.8333, 0.0714], ["C", 0.6667, 1.0, 0.0714], ["C", 0.8333, 0.3333, 0.0714], ["C", 0.0, 0.6667, 0.0714], ["C", 0.0, 0.1667, 0.0714], ["Si", 0.1667, 0.5, 0.1145], ["Si", 0.3333, 0.8333, 0.1145], ["Si", 0.1667, 1.0, 0.1145], ["Si", 0.3333, 0.3333, 0.1145], ["Si", 0.5, 0.6667, 0.1145], ["Si", 0.5, 0.1667, 0.1145], ["Si", 0.6667, 0.5, 0.1145], ["Si", 0.8333, 0.8333, 0.1145], ["Si", 0.6667, 1.0, 0.1145], ["Si", 0.8333, 0.3333, 0.1145], ["Si", 0.0, 0.6667, 0.1145], ["Si", 0.0, 0.1667, 0.1145], ["C", 0.1667, 0.6667, 0.1288], ["C", 0.3333, 0.0, 0.1288], ["C", 0.1667, 0.1667, 0.1288], ["C", 0.3333, 0.5, 0.1288], ["C", 0.5, 0.8333, 0.1288], ["C", 0.5, 0.3333, 0.1288], ["C", 0.6667, 0.6667, 0.1288], ["C", 0.8333, 0.0, 0.1288], ["C", 0.6667, 0.1667, 0.1288], ["C", 0.8333, 0.5, 0.1288], ["C", 0.0, 0.8333, 0.1288], ["C", 0.0, 0.3333, 0.1288], ["Si", 0.1667, 0.6667, 0.1718], ["Si", 0.3333, 0.0, 0.1718], ["Si", 0.1667, 0.1667, 0.1718], ["Si", 0.3333, 0.5, 0.1718], ["Si", 0.5, 0.8333, 0.1718], ["Si", 0.5, 0.3333, 0.1718], ["Si", 0.6667, 0.6667, 0.1718], ["Si", 0.8333, 0.0, 0.1718], ["Si", 0.6667, 0.1667, 0.1718], ["Si", 0.8333, 0.5, 0.1718], ["Si", 0.0, 0.8333, 0.1718], ["Si", 0.0, 0.3333, 0.1718], ["C", 1.0, 0.5, 0.1859], ["C", 0.1667, 0.8333, 0.1859], ["C", 0.0, 0.0, 0.1859], ["C", 0.1667, 0.3333, 0.1859], ["C", 0.3333, 0.6667, 0.1859], ["C", 0.3333, 0.1667, 0.1859], ["C", 0.5, 0.5, 0.1859], ["C", 0.6667, 0.8333, 0.1859], ["C", 0.5, 1.0, 0.1859], ["C", 0.6667, 0.3333, 0.1859], ["C", 0.8333, 0.6667, 0.1859], ["C", 0.8333, 0.1667, 0.1859], ["Si", 1.0, 0.5, 0.229], ["Si", 0.1667, 0.8333, 0.229], ["Si", 0.0, 0.0, 0.229], ["Si", 0.1667, 0.3333, 0.229], ["Si", 0.3333, 0.6667, 0.229], ["Si", 0.3333, 0.1667, 0.229], ["Si", 0.5, 0.5, 0.229], ["Si", 0.6667, 0.8333, 0.229], ["Si", 0.5, 1.0, 0.229], ["Si", 0.6667, 0.3333, 0.229], ["Si", 0.8333, 0.6667, 0.229], ["Si", 0.8333, 0.1667, 0.229], ["C", 0.1667, 0.6667, 0.2433], ["C", 0.3333, 0.0, 0.2433], ["C", 0.1667, 0.1667, 0.2433], ["C", 0.3333, 0.5, 0.2433], ["C", 0.5, 0.8333, 0.2433], ["C", 0.5, 0.3333, 0.2433], ["C", 0.6667, 0.6667, 0.2433], ["C", 0.8333, 0.0, 0.2433], ["C", 0.6667, 0.1667, 0.2433], ["C", 0.8333, 0.5, 0.2433], ["C", 0.0, 0.8333, 0.2433], ["C", 0.0, 0.3333, 0.2433], ["H", 0.1667, 0.6667, 0.2677], ["H", 0.3333, 0.0, 0.2677], ["H", 0.1667, 0.1667, 0.2677], ["H", 0.3333, 0.5, 0.2677], ["H", 0.5, 0.8333, 0.2677], ["H", 0.5, 0.3333, 0.2677], ["H", 0.6667, 0.6667, 0.2677], ["H", 0.8333, 0.0, 0.2677], ["H", 0.6667, 0.1667, 0.2677], ["H", 0.8333, 0.5, 0.2677], ["H", 0.0, 0.8333, 0.2677], ["H", 0.0, 0.3333, 0.2677], ["N", 0.3586, 0.0808, 0.7114], ["Zr", 0.2276, 0.9652, 0.873], ["O", 0.5944, 0.2054, 0.7806], ["O", 0.5726, 0.3327, 0.848], ["O", 0.8259, 0.1678, 0.9638], ["O", 0.974, 0.4296, 0.8563], ["Zr", 0.3981, 0.3668, 0.8591], ["N", 0.4076, 0.365, 0.8067], ["O", 0.659, 0.3414, 0.661], ["O", 0.2103, 0.4389, 0.7745], ["O", 0.5051, 0.3713, 0.9053], ["O", 0.9908, 0.9937, 0.9638], ["Zr", 0.8116, 0.3054, 0.9373], ["O", 0.6714, 0.9538, 0.775], ["O", 0.1209, 0.4103, 0.7132], ["Ga", 0.076, 0.9713, 0.7932], ["Zr", 0.4161, 0.0982, 0.755], ["N", 0.8695, 0.9875, 0.7175], ["Ga", 0.1744, 0.5119, 0.9451], ["Ga", 0.1647, 0.0404, 0.7235], ["O", 0.5052, 0.991, 0.6638], ["O", 0.4111, 0.7436, 0.8007], ["O", 0.8215, 0.4713, 0.9088], ["Zr", 0.4623, 0.586, 0.81], ["O", 0.2981, 0.4171, 0.8976], ["Ga", 0.1611, 0.5111, 0.6768], ["O", 0.1942, 0.2113, 0.7076], ["Zr", 0.2639, 0.7993, 0.8148], ["Zr", 0.8738, 0.8352, 0.6875], ["N", 0.5206, 0.8203, 0.8993], ["N", 0.917, 0.9945, 0.8967], ["O", 0.3381, 0.1759, 0.6578], ["N", 0.0894, 0.6034, 0.7998], ["Zr", 0.3245, 0.6091, 0.8795], ["N", 0.7473, 0.7078, 0.9054], ["Ga", 0.5081, 0.67, 0.6795], ["O", 0.9921, 0.4784, 0.9623], ["O", 0.3936, 0.0005, 0.9025], ["Zr", 0.7889, 0.8567, 0.7568], ["N", 0.2745, 0.4871, 0.8405], ["O", 0.6993, 0.1753, 0.8402], ["N", 0.5486, 0.5986, 0.8521], ["Zr", 0.6708, 0.0017, 0.6949], ["O", 0.5209, 0.989, 0.7284], ["Ga", 0.325, 0.0027, 0.9416], ["O", 0.5897, 0.667, 0.7707], ["Zr", 0.6734, 0.5243, 0.9314], ["O", 0.6513, 0.3547, 0.7205], ["Zr", 0.7879, 0.0765, 0.812], ["Zr", 0.7638, 0.3556, 0.8652], ["Ga", 0.2912, 0.3129, 0.7698], ["O", 0.1854, 0.8403, 0.6577], ["N", 0.0782, 0.8488, 0.7097], ["O", 0.6887, 0.9363, 0.8504], ["Zr", 0.5598, 0.0134, 0.8724], ["O", 0.8378, 0.6743, 0.9615], ["N", 0.3358, 0.6745, 0.6652], ["Ga", 0.0311, 0.6158, 0.8794], ["O", 0.4834, 0.9878, 0.9616], ["O", 0.4981, 0.4775, 0.9613], ["Zr", 0.7852, 0.3178, 0.752], ["O", 0.3328, 0.9067, 0.7744], ["O", 0.9894, 0.1975, 0.836], ["N", 0.1773, 0.3413, 0.9588], ["N", 0.944, 0.7932, 0.7739], ["N", 0.8621, 0.5915, 0.8514], ["Ga", 0.6367, 0.5217, 0.7482], ["Ga", 0.7155, 0.864, 0.8902], ["O", 0.1389, 0.5492, 0.906], ["Zr", 0.2949, 0.8726, 0.6944], ["O", 0.0666, 0.7951, 0.8965], ["O", 0.1195, 0.8833, 0.8267], ["O", 0.9106, 0.9922, 0.7952], ["O", 0.1636, 0.8547, 0.9614], ["O", 0.5642, 0.781, 0.7175], ["Ga", 0.5747, 0.3439, 0.805], ["O", 0.7053, 0.1898, 0.8996], ["Ga", 0.129, 0.5262, 0.7455], ["O", 0.2717, 0.7074, 0.73], ["Ga", 0.4972, 0.8217, 0.9423], ["N", 0.9864, 0.4962, 0.6632], ["O", 0.2236, 0.724, 0.861], ["Zr", 0.4346, 0.3019, 0.6925], ["N", 0.7732, 0.6656, 0.7214], ["Zr", 0.0787, 0.4126, 0.8169], ["O", 0.2158, 0.1514, 0.8604], ["O", 0.3978, 0.9865, 0.8443], ["Ga", 0.0289, 0.12, 0.868], ["Ga", 0.7286, 0.6366, 0.8655], ["O", 0.8163, 0.2038, 0.7181], ["O", 0.8317, 0.1484, 0.6617], ["Zr", 0.915, 0.6335, 0.8049], ["Zr", 0.0069, 0.2017, 0.695], ["O", 0.837, 0.6573, 0.6593], ["O", 0.3562, 0.1701, 0.9642], ["N", 0.3341, 0.6732, 0.9607], ["N", 0.6825, 0.8365, 0.6638], ["Zr", 0.4655, 0.8117, 0.7548], ["O", 0.6773, 0.3426, 0.9625], ["N", 0.7316, 0.4858, 0.7824], ["O", 0.0025, 0.0134, 0.6603], ["N", 0.4913, 0.4913, 0.6663], ["Zr", 0.8193, 0.491, 0.6881], ["Zr", 0.3083, 0.2938, 0.933], ["O", 0.4406, 0.3806, 0.7401], ["O", 0.8905, 0.2775, 0.7883], ["O", 0.6582, 0.8392, 0.962], ["O", 0.1459, 0.335, 0.659], ["Zr", 0.9718, 0.876, 0.9279], ["Ga", 0.9659, 0.7068, 0.7382], ["N", 0.2165, 0.1072, 0.7667], ["O", 0.1983, 0.0628, 0.9171], ["N", 0.9482, 0.5192, 0.7357]]}, "definitions": "The barrier for holes is the channel's valence edge less the insulator's, and that for electrons is the insulator's conduction edge less the channel's. By our own rule, the glass's valence edge passes over one filled level for every 20 anions, which in oxides usually puts it 0.2 to 0.7 eV under the highest, and with nitrogen can put it further. Its conduction edge passes over up to as many empty levels that are spread over fewer than ten atoms.", "run_times": ["r²SCAN and HSE06 on the channel's crystal (8 atoms): 8 s on 16 vCPUs (Intel Xeon).", "melt, quench and vibrations of the glass with PET-MAD, 6 runs (110 atoms): 1,210 to 2,549 s each on 4 vCPUs (AMD EPYC, Intel Xeon).", "r²SCAN relaxation of the glass in the DFT code, 6 runs (110 atoms): 257 to 848 s each on 16 vCPUs (Intel Xeon).", "levels of the glass in the DFT code, once with HSE06 and twice with dielectric-dependent PBE0, 6 runs (110 atoms): 378 to 1,066 s each on 16 vCPUs (Intel Xeon).", "melt and quench of the insulator on the channel with PET-MAD, 10 runs (281 atoms): 705 to 1,694 s each on 16 vCPUs (AMD EPYC, Intel Xeon).", "r²SCAN relaxation of the stack in the DFT code, 10 runs (377 atoms): 244 to 441 s each on 16 vCPUs (Intel Xeon)."]}